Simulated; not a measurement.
{"material": "amorphous Ta₅₉Al₂₅Hf₁₆ oxide", "family": "amorphous high-κ oxides", "design": {"base": "Ta", "second": "Hf", "second_percent": 16, "third": "Al", "third_percent": 25, "fourth": null, "fourth_percent": 0, "nitrogen": 0}, "nominal_atomic_percent": {"Al": 7.89, "Hf": 5.05, "O": 68.45, "Ta": 18.61}, "method": "One cell of this glass, which learned potentials quenched from the melt and DFT then relaxed. One cell's values scatter about the glass's. Springs kept the hot anions from pairing. So fast a quench leaves more disorder than a real glass has, and the composition may really crystallise or unmix. VASP then calculated the cells in r²SCAN+rVV10 at one k-point, without spin. A cell counts as relaxed if no force is over 0.15 eV/Å. A learned potential proposes how the ions follow a strain or a field, and directions in which it slides are pinned. That can leave one cell's modulus a fifth too high. The moduli are Voigt's averages, an upper bound. Neighbours are counted within 1.32 times the cation's usual distance to its three nearest anions, and their means are over the cations. The mean bond length averages each kind of bond's median. The formation energy is from the elements' crystals and molecules, whose runs had their own cutoff and k-meshes, with no correction. The electrons' responses are plain r²SCAN's. The spectrum is of independent electrons on a finer mesh, with the empty bands raised by HSE06's shift. Tauc's line is fitted where α is 30,000 to 200,000 per cm, and no gap is given where it ends well below the cells' lowest transitions. The index is at 633 nm, from ε∞ in a finite field, with that spectrum's dispersion.", "check_against_measurements": {"summary": "Against measurements on dense films and bulk glasses of oxides and oxynitrides, this method's mean error, and its root-mean-square error in a change, were: density 1% low and 5% (45 cases); Young's modulus 18% low and 21% (29 cases); index 1% high and 3% (34 cases); dielectric constant κ 3% low and 37% (76 cases); Tauc gap 13% low and 23% (31 cases, and 1 with no value). Over amorphous materials of all sorts, they were 1% high and 2% for 50 bond lengths, and 1% high and 13% for 53 coordination numbers. No formation energy or thermal conductivity was compared.", "properties": {"density": {"bar": "met", "least_change_taken_as_resolved": "12%"}, "Young's modulus": {"bar": "missed, with an error in a change of 21% (23% among films), against a bar of 11% and 64% for predicting no change", "least_change_taken_as_resolved": "26%"}, "refractive index": {"bar": "missed, with an error in a change of 4.1% among films, against a bar of 3.5% and 19% for predicting no change", "least_change_taken_as_resolved": "7%"}, "dielectric constant κ": {"bar": "missed, with an error in a change of 37% (45% among films), against a bar of 15% and 90% for predicting no change", "least_change_taken_as_resolved": "57%"}, "Tauc gap": {"bar": "missed, with an error in a change of 23%, against a bar of 9% and 39% for predicting no change", "least_change_taken_as_resolved": "26%"}, "mean bond length": {"bar": "missed, with an error in a change of 2.7% among films, against a bar of 2% and 22% for predicting no change", "least_change_taken_as_resolved": "4%"}, "mean coordination number": {"bar": "missed, with an error in a change of 13% (15% among films), against a bar of 10% and 69% for predicting no change", "least_change_taken_as_resolved": "17%"}}}, "atoms_in_the_cell": {"Al": 8, "Hf": 5, "O": 67, "Ta": 18}, "density_g_per_cm3": 6.967, "youngs_modulus_gpa": 104.112, "mean_coordination": 5.419, "mean_bond_length_angstrom": 1.958, "formation_energy_ev_per_atom": -3.167, "static_dielectric_constant": 13.785, "refractive_index": 1.998, "tauc_gap_ev": 4.727, "bulk_modulus_gpa": 64.8, "shear_modulus_gpa": 42.245, "electronic_dielectric_constant": 3.856, "hse06_gap_between_levels_at_gamma_ev": 4.443, "failures": [], "structure_from_the_learned_potential": {"cubic_cell_side_angstrom": 10.89, "positions_angstrom": {"Al": [[5.241, 1.32, 6.122], [8.147, 2.764, 5.204], [3.912, 3.277, 4.118], [1.093, 4.551, 7.107], [0.265, 4.217, 2.22], [10.273, 2.533, 8.09], [8.24, 3.259, 2.11], [8.001, 8.168, 7.389]], "Hf": [[8.525, 5.122, 7.797], [0.433, 7.794, 7.876], [5.41, 5.365, 1.806], [6.655, 2.272, 8.303], [10.661, 1.679, 0.799]], "O": [[4.801, 4.072, 0.248], [3.852, 8.875, 5.986], [1.044, 0.468, 5.362], [7.399, 6.576, 6.716], [10.598, 1.689, 9.69], [4.241, 4.24, 5.508], [6.649, 6.72, 0.859], [8.528, 3.01, 8.139], [5.758, 7.344, 4.923], [0.042, 9.387, 9.131], [9.655, 10.647, 0.295], [5.492, 9.859, 3.762], [1.126, 3.207, 1.042], [8.372, 5.627, 9.739], [5.044, 1.855, 4.272], [9.597, 1.652, 5.312], [2.431, 8.166, 0.741], [0.748, 2.669, 6.917], [7.695, 2.767, 3.595], [2.917, 2.357, 10.085], [5.315, 1.084, 9.691], [10.722, 2.877, 3.288], [6.175, 0.316, 7.396], [2.601, 10.614, 10.872], [3.248, 9.978, 2.901], [2.65, 7.421, 4.311], [2.582, 5.21, 0.556], [8.231, 9.369, 8.805], [3.739, 0.409, 5.816], [1.183, 6.366, 6.612], [2.292, 0.404, 8.022], [6.527, 9.746, 0.025], [1.06, 5.558, 2.896], [3.991, 7.063, 9.452], [6.203, 8.511, 7.88], [0.955, 4.426, 5.263], [0.445, 8.772, 2.218], [2.664, 4.47, 7.978], [7.744, 0.762, 9.628], [2.413, 2.422, 4.264], [9.422, 7.24, 1.312], [8.249, 7.102, 3.721], [4.598, 7.16, 2.498], [0.874, 0.479, 1.852], [4.547, 6.319, 7.086], [6.215, 5.083, 3.64], [7.151, 4.338, 1.268], [6.221, 4.294, 8.165], [0.948, 6.689, 9.486], [4.611, 2.392, 7.475], [3.863, 4.133, 2.618], [9.828, 10.026, 3.941], [8.17, 9.532, 2.161], [10.588, 7.419, 4.389], [9.881, 0.682, 7.569], [2.405, 8.645, 7.854], [10.458, 4.473, 8.017], [6.813, 2.25, 6.209], [3.694, 1.623, 1.782], [8.698, 1.804, 1.24], [4.417, 9.762, 8.973], [0.466, 9.306, 6.38], [6.299, 0.816, 1.888], [8.6, 9.405, 6.242], [9.541, 4.444, 1.547], [9.453, 7.131, 7.769], [8.327, 4.537, 5.652]], "Ta": [[0.704, 2.417, 4.938], [2.48, 6.751, 10.475], [9.956, 10.571, 5.706], [4.291, 8.024, 7.743], [2.356, 10.246, 6.465], [7.24, 6.063, 4.833], [4.795, 0.55, 2.927], [3.227, 3.325, 0.83], [1.887, 9.816, 1.618], [6.342, 10.193, 9.019], [9.601, 8.36, 2.907], [9.642, 10.661, 9.23], [1.169, 6.345, 4.59], [8.267, 5.877, 0.648], [4.442, 8.223, 3.997], [7.743, 10.835, 0.946], [3.445, 0.645, 9.51], [4.398, 4.375, 7.33]]}}, "structure_relaxed_by_dft": {"cubic_cell_side_angstrom": 10.902, "positions_angstrom": {"Al": [[5.25, 1.315, 6.141], [8.145, 2.776, 5.218], [3.909, 3.272, 4.127], [1.083, 4.549, 7.101], [0.269, 4.229, 2.22], [10.29, 2.532, 8.101], [8.246, 3.263, 2.119], [8.017, 8.179, 7.406]], "Hf": [[8.532, 5.125, 7.801], [0.435, 7.803, 7.89], [5.411, 5.362, 1.806], [6.671, 2.268, 8.32], [10.662, 1.705, 0.819]], "O": [[4.806, 4.07, 0.247], [3.873, 8.882, 5.982], [1.033, 0.47, 5.378], [7.415, 6.585, 6.733], [10.603, 1.709, 9.715], [4.228, 4.232, 5.523], [6.652, 6.719, 0.855], [8.542, 3.0, 8.135], [5.761, 7.35, 4.932], [0.057, 9.398, 9.14], [9.683, 10.681, 0.305], [5.515, 9.865, 3.767], [1.146, 3.228, 1.043], [8.376, 5.606, 9.749], [5.046, 1.865, 4.295], [9.601, 1.67, 5.33], [2.435, 8.175, 0.755], [0.753, 2.67, 6.919], [7.708, 2.768, 3.604], [2.915, 2.348, 10.103], [5.339, 1.083, 9.7], [10.733, 2.856, 3.251], [6.216, 0.326, 7.408], [2.662, 10.615, 10.874], [3.258, 9.981, 2.924], [2.642, 7.45, 4.31], [2.619, 5.224, 0.564], [8.254, 9.384, 8.823], [3.749, 0.409, 5.841], [1.175, 6.363, 6.615], [2.261, 0.402, 8.031], [6.503, 9.773, 0.025], [1.051, 5.57, 2.902], [3.99, 7.095, 9.45], [6.226, 8.515, 7.894], [0.92, 4.421, 5.257], [0.442, 8.817, 2.226], [2.654, 4.475, 7.981], [7.767, 0.755, 9.662], [2.404, 2.424, 4.255], [9.436, 7.243, 1.318], [8.26, 7.108, 3.726], [4.602, 7.157, 2.506], [0.913, 0.504, 1.814], [4.564, 6.31, 7.098], [6.216, 5.089, 3.654], [7.152, 4.342, 1.291], [6.233, 4.286, 8.168], [0.965, 6.695, 9.486], [4.606, 2.378, 7.502], [3.867, 4.127, 2.626], [9.827, 10.04, 3.953], [8.191, 9.552, 2.146], [10.597, 7.448, 4.391], [9.911, 0.684, 7.589], [2.408, 8.656, 7.828], [10.464, 4.472, 8.019], [6.808, 2.268, 6.221], [3.708, 1.615, 1.792], [8.69, 1.813, 1.237], [4.42, 9.79, 8.924], [0.45, 9.318, 6.392], [6.314, 0.822, 1.908], [8.603, 9.426, 6.264], [9.552, 4.44, 1.546], [9.465, 7.14, 7.792], [8.335, 4.537, 5.663]], "Ta": [[0.693, 2.423, 4.935], [2.492, 6.763, 10.492], [9.956, 10.588, 5.719], [4.31, 8.031, 7.731], [2.348, 10.254, 6.478], [7.241, 6.074, 4.845], [4.807, 0.547, 2.952], [3.227, 3.311, 0.842], [1.908, 9.835, 1.615], [6.361, 10.196, 9.033], [9.611, 8.377, 2.9], [9.671, 10.68, 9.256], [1.162, 6.368, 4.595], [8.278, 5.878, 0.646], [4.445, 8.238, 3.998], [7.743, 10.868, 0.937], [3.462, 0.647, 9.493], [4.396, 4.367, 7.348]]}}, "run_times": ["melt and quench on the learned potential PET-MAD-S 1.6 (with VASP's single points, to correct its pressure), 6 runs (98 to 99 atoms): 6,226 to 9,134 s each on 4 vCPUs (AMD EPYC).", "r²SCAN+rVV10 relaxation in VASP, 6 runs (98 to 99 atoms): 284 to 630 s each on 16 vCPUs (AMD EPYC, Intel Xeon).", "r²SCAN response to a field in VASP, 4 runs (98 to 99 atoms): 953 to 2,181 s each on 16 vCPUs (AMD EPYC, Intel Xeon).", "r²SCAN+rVV10 force constants in VASP, 4 runs (98 to 99 atoms): 556 to 843 s each on 16 vCPUs (AMD EPYC).", "r²SCAN+rVV10 elastic constants in VASP, 6 runs (98 to 99 atoms): 852 to 1,560 s each on 16 vCPUs (AMD EPYC, Intel Xeon).", "HSE06 levels in VASP, 4 runs (98 to 99 atoms): 124 to 283 s each on 16 vCPUs (AMD EPYC, Intel Xeon).", "r²SCAN optical spectrum in VASP, 4 runs (98 to 99 atoms): 366 to 959 s each on 16 vCPUs (AMD EPYC, Intel Xeon)."]}